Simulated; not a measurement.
{"formula": "Y3IrPt2Zn3", "space_group": "P-62m", "property": "electric field gradients and quadrupole couplings", "method": {"name": "r²SCAN", "program": "dft", "known_error": "These runs use's own PAW data, which differ from the ground state's."}, "notes": ["The gradients are for atoms at rest. Vzz is the tensor's principal value of largest size. A coupling is the size of eQVzz/h, for the isotope's tabulated quadrupole moment Q (Stone, IAEA, INDC(NDS)-0833, 2021).", "Spin–orbit coupling is left out, which can move the gradients at and beside Ir and Pt. In our tests it moved some heavy elements' by next to nothing, and Bi's in Bi₂Se₃ by over half.", "We haven't compared a gradient at Pt with measurement, so the known error doesn't cover it."], "caution": "Some of these results are doubtful; see the notes after them.", "structure": {"cell": {"a": 7.177, "c": 3.907}, "sites": [["Y", "3f", 0.4018, 0, 0], ["Ir", "1a", 0, 0, 0], ["Pt", "2d", "1/3", "2/3", 0.5], ["Zn", "3g", 0.7573, 0, 0.5]], "relaxed_in": "r²SCAN", "starting_structure": "a calculated one from the Open Quantum Materials Database"}, "values": {"sites": {"Y": {"Vzz_1e21_V_per_m2": 1.07, "asymmetry": 0.64}, "Ir": {"Vzz_1e21_V_per_m2": 4.48, "asymmetry": 0.0, "Vzz_axis": "along c", "isotope": "191Ir", "quadrupole_coupling_size_MHz": 88.5, "highest_NQR_line_MHz": 44.2}, "Pt": {"Vzz_1e21_V_per_m2": 21.5, "asymmetry": 0.0}, "Zn": {"Vzz_1e21_V_per_m2": 2.76, "asymmetry": 0.22, "isotope": "67Zn", "quadrupole_coupling_size_MHz": 8.15, "highest_NQR_line_MHz": 2.42}}}, "ground_state": {"method": "r²SCAN", "program": "dft", "energy_above_hull_meV_per_atom": 14, "magnetic_order": "none"}, "notes_on_the_results": {"notes": ["At Ir, a coarser mesh of k-points changes the gradient by 14%.", "By Löwdin's projections in the DFT code, Ir's d orbitals hold 8.49 electrons, and dxy + dx²−y² − (dxz + dyz)/2 − dz² is −0.01, with z along the axis of Vzz. These counts move charge from anions to cations, so they compare only between sites with like neighbours, and to about 0.03 electron. A positive imbalance makes Vzz more positive, but uneven p orbitals, which aren't counted, often outweigh it.", "The gradient at Pt is what is left of large parts that cancel.", "The gradient at Ir is less sure than the known error says.", "At Y, Pt and Zn, a coarser mesh of k-points may change the gradient by up to a quarter, or by 0.04 × 10²¹ V/m² where it is small."]}, "run_times": {"this_property": ["r²SCAN single point with electric field gradients (9 atoms, 3,024 k-points): 1.8 min on 4 vCPUs (Intel Xeon).", "r²SCAN single point with electric field gradients on a coarser k-mesh as a check (9 atoms, 1,296 k-points): 92 s on 4 vCPUs (Intel Xeon).", "r²SCAN single point (9 atoms, 637 k-points): 37 s on 4 vCPUs (AMD EPYC).", "Together these used 16 vCPU-minutes."]}}